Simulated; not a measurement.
{"formula": "K6H4S", "space_group": "Cmcm", "property": "relaxed structure and formation energy", "method": {"name": "r²SCAN+rVV10", "program": "dft"}, "notes": ["A learned potential took the relaxation's first steps, and DFT finished it. No distortion of lower symmetry was looked for, except any that an order of spins or orbitals brings, so the crystal may be unstable against one.", "The hull is built from a list of measured and predicted phases of these elements, in the same method. Most of those were relaxed by a learned potential and then loosely by DFT, which in a few left the potential's cell as it was.", "The formation energy leaves out zero-point energy, which matters with so much hydrogen.", "A label such as K1 counts that element's sites, in the structure's order.", "The formation energy is relative to bcc K, H₂ molecules and orthorhombic S₈.", "Our list of phases has no other structure of this formula, so none was compared.", "The gap in r²SCAN+rVV10 is typically 20 to 30% too narrow, by our tests."], "values": {"formation_energy_eV_per_atom": -0.538, "energy_above_hull_meV_per_atom": 34, "cohesive_energy_eV_per_atom": 2.17, "band_gap_eV": 2.79, "gap_is_direct": false, "least_direct_gap_eV": 2.8, "density_g_per_cm3": 1.64, "volume_Å3_per_atom": 24.95, "magnetic_order": "none", "dimensions_of_bonding": 3, "is_polar": false, "nearest_neighbours_Å": {"K–H": 2.68, "K–S": 3.02}, "neighbours": {"K1": "6 H (2 at 2.76 and 4 at 2.88 Å) [KH₆ octahedron, angles 86 to 94°]", "K2": "2 H at 2.71 Å (136° apart) and 2 S at 3.02 Å (S–K–S 88°) [KH₂S₂, with angles of 88, 106 and 136°]", "K3": "5 H (1 at 2.80, 2 at 2.87 and 2 at 2.89 Å) and 1 S at 3.53 Å [KH₅S octahedron, angles 86 to 95°]", "K4": "3 H (1 at 2.68 and 2 at 2.91 Å) and 2 S at 3.12 Å (S–K–S 85°) [KH₃S₂ square pyramid]", "H1 and H2": "6 K at 2.68 to 2.91 Å", "S": "8 K (2 at 3.02, 4 at 3.12 and 2 at 3.53 Å)"}, "shortest_distances_of_other_pairs_Å": {"K–K": 3.57}, "lowest_mixture_of_other_formulas": [{"formula": "KH", "space_group": "Fm-3m", "share_of_atoms": 0.727, "formation_energy_eV_per_atom": -0.309, "structure_is_from": "the Materials Project"}, {"formula": "K2S", "space_group": "Fm-3m", "share_of_atoms": 0.273, "formation_energy_eV_per_atom": -1.27, "structure_is_from": "the Materials Project"}], "energy_above_that_mixture_meV_per_atom": 34}, "structure": {"cell": {"a": 4.215, "b": 13.028, "c": 19.986}, "sites": [["K", "4a", 0, 0, 0], ["K", "4c", 0, 0.1702, 0.25], ["K", "8f", 0, 0.2698, 0.5877], ["K", "8f", 0, 0.4483, 0.1606], ["H", "8f", 0, 0.0917, 0.1242], ["H", "8f", 0, 0.3618, 0.0391], ["S", "4c", 0, 0.8364, 0.25]], "relaxed_in": "r²SCAN+rVV10", "before_relaxation": {"source": "a calculated one from the Alexandria database", "space_group": "Cmcm", "cell": {"a": 4.238, "b": 13.271, "c": 20.192}, "sites": [["K", "4a", 0, 0, 0], ["K", "4c", 0, 0.174, 0.25], ["K", "8f", 0, 0.2715, 0.5866], ["K", "8f", 0, 0.4471, 0.1605], ["H", "8f", 0, 0.0925, 0.1242], ["H", "8f", 0, 0.3619, 0.0393], ["S", "4c", 0, 0.8374, 0.25]]}}, "notes_on_the_results": {"notes": ["The relaxed crystal is itself among the listed phases, one from Alexandria.", "No moments survive from a start with parallel spins.", "The band gap is indirect, from the zone-boundary point k = (0, 1, 0) to Γ. The least direct gap lies at Γ. Here k is in the reciprocal axes of the conventional cell."], "on_the_method": {"known_error": "On compounds with a large volume per atom in our tests, it missed measured formation enthalpies by 0.06 eV per atom and volumes by 1.7% on average. Its competing phases and elements may have used any of our builds. Put on one zero, their energies agreed within 0.13 meV per atom in nine of ten, but about one magnetic run in fifty ended in another state."}}, "run_times": {"relaxation_and_ground_state": ["The learned potential PET-MAD, first guess at the structure, which DFT may not use (22 atoms): 11 s on 4 vCPUs (AMD EPYC).", "r²SCAN+rVV10 single point, 2 runs (22 atoms): 6 s (96 k-points) and 9 s (24 k-points, spin-polarised) on 16 vCPUs.", "r²SCAN+rVV10 relaxation (22 atoms, 24 k-points, 5 steps): 8 s on 16 vCPUs (Intel Xeon).", "r²SCAN+rVV10 single point with band energies, 2 runs (22 atoms, 24 k-points): 7 s (bands at 38 k-points) and 7 s (bands at 8 k-points) on 16 vCPUs.", "Together these used 11 vCPU-minutes."]}}